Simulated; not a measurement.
{"formula": "LaPdAsO", "space_group": "P4/nmm", "property": "relaxed structure and formation energy", "method": {"name": "r²SCAN", "program": "dft", "known_error": "On compounds other than oxides and halides in our tests, it missed measured formation enthalpies by 0.06 eV per atom and volumes by 1.6% on average. Its competing phases and elements may have used any of our builds. Put on one zero, their energies agreed within 0.13 meV per atom in nine of ten, but about one magnetic run in fifty ended in another state."}, "notes": ["A learned potential took the relaxation's first steps, and DFT finished it. No distortion of lower symmetry was looked for, except any that an order of spins or orbitals brings, so the crystal may be unstable against one.", "The hull is built from a list of measured and predicted phases of these elements, in the same method. Most of those were relaxed by a learned potential and then loosely by DFT, which in a few left the potential's cell as it was.", "In our tests the cohesive energies of 22 transition metals missed by 0.4 eV per atom on average, and a compound carries its elements' errors in proportion.", "The states at the Fermi level are averaged over about 0.1 eV.", "Our list of phases has no other structure of this formula, so none was compared."], "structure": {"origin_choice": 2, "cell": {"a": 4.237, "c": 8.345}, "sites": [["La", "2c", 0.25, 0.25, 0.3627], ["Pd", "2a", 0.75, 0.25, 0], ["As", "2c", 0.25, 0.25, 0.8441], ["O", "2b", 0.75, 0.25, 0.5]], "relaxed_in": "r²SCAN", "before_relaxation": {"source": "a calculated one from the Alexandria database", "space_group": "P4/nmm", "origin_choice": 2, "cell": {"a": 4.25, "c": 8.382}, "sites": [["La", "2c", 0.25, 0.25, 0.3626], ["Pd", "2a", 0.75, 0.25, 0], ["As", "2c", 0.25, 0.25, 0.8405], ["O", "2b", 0.75, 0.25, 0.5]]}}, "values": {"formation_energy_eV_per_atom": -2.065, "energy_above_hull_meV_per_atom": 0, "cohesive_energy_eV_per_atom": 5.5, "band_gap_eV": 0.0, "states_at_fermi_level_per_eV_per_atom": 0.37, "unenhanced_sommerfeld_coefficient_mJ_per_K2_per_mol_of_atoms": 0.86, "density_g_per_cm3": 7.45, "volume_Å3_per_atom": 18.73, "magnetic_order": "none", "dimensions_of_bonding": 3, "is_polar": false, "nearest_neighbours_Å": {"La–O": 2.41, "Pd–As": 2.49}, "neighbours": {"La": "4 O at 2.41 Å and 4 As at 3.46 Å [1 more As at 4.02 Å]", "Pd": "4 As at 2.49 Å and 4 Pd at 3.00 Å [PdAs₄ tetrahedron, angles 106 to 117°]", "As": "4 Pd at 2.49 Å and 4 La at 3.46 Å", "O": "4 La at 2.41 Å"}, "shortest_distances_of_other_pairs_Å": {"La–Pd": 3.69, "La–La": 3.77}, "lowest_mixture_of_other_formulas": [{"formula": "LaPd3As2", "space_group": "C2/m", "share_of_atoms": 0.42, "formation_energy_eV_per_atom": -0.926, "structure_is_by_analogy": true}, {"formula": "La2O3", "space_group": "P-3m1", "share_of_atoms": 0.35, "formation_energy_eV_per_atom": -3.683, "structure_is_from": "the Materials Project"}, {"formula": "PdAs2", "space_group": "Pa-3", "share_of_atoms": 0.12, "formation_energy_eV_per_atom": -0.345, "structure_is_from": "the Materials Project"}, {"formula": "La4As3O4", "space_group": "Amm2", "share_of_atoms": 0.11, "formation_energy_eV_per_atom": -2.764, "structure_is_by_analogy": true}], "energy_above_that_mixture_meV_per_atom": -42}, "notes_on_the_results": {"notes": ["Through its 4 As and 4 O, La shares faces with 4 La, edges with 4 La and 4 Pd, and corners with 4 La and 8 Pd. Through its 4 As, Pd shares edges with 4 La and 4 Pd, and corners with 8 La and 4 Pd (Pd–As–Pd 117°).", "The formation energy is relative to double hcp La, fcc Pd (ferromagnetic in r²SCAN, unlike the real metal; the moments lower that metal by about 10 meV per Pd atom), black As (not its usual form) and O₂ molecules.", "The relaxed crystal is itself among the listed phases, one from Alexandria.", "No lower state came from starting with parallel or opposed spins."]}, "run_times": {"relaxation_and_ground_state": ["The learned potential PET-MAD, first guess at the structure, which DFT may not use (8 atoms): 13 s on 4 vCPUs (AMD EPYC).", "r²SCAN single point, 10 runs: from 8 s (8 atoms, 64 k-points, spin-polarised) to 21 s (16 atoms, 144 k-points, spin-polarised, light settings) on 4 vCPUs (AMD EPYC), summing to 2.1 min.", "r²SCAN single point, 2 runs (16 atoms, spin-polarised, light settings): 9 s (147 k-points) and 13 s (108 k-points) on 16 vCPUs (AMD EPYC).", "r²SCAN relaxation (8 atoms, 294 k-points, 6 steps): 21 s on 4 vCPUs (AMD EPYC).", "r²SCAN single point with band energies (8 atoms, 294 k-points, bands at 158 k-points): 15 s on 4 vCPUs (AMD EPYC).", "Together these used 17 vCPU-minutes."]}}